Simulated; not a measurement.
{"material": "GaN with Zn on 12.5% of the cation sites and Si on 12.5% of the cation sites, stress-free", "series": ["GaN with 6 X on cation sites and 6 Si on cation sites, in a cell of 48 formula units, stress-free: the element X changes", "GaN with 6 Zn on cation sites and 6 X on cation sites, in a cell of 48 formula units, stress-free: the element X changes", "GaN with n Zn on cation sites and n Si on cation sites, in a cell of 48 formula units, stress-free: the number n changes"], "method": "Plane-wave PAW DFT in our DFT code, with static nuclei, in a neutral periodic cell of 48 formula units, Ga36Zn6Si6N48. Structures were searched with the learned potential PET-MAD, which also proposed the steps, and relaxed on r²SCAN+rVV10's forces at the k-point (¼, ¼, ¼). Values in r²SCAN, PBEsol and LDA are each relaxed again in that functional, on its own lattice, and HSE06's are single points on the r²SCAN+rVV10 structures. Energies, gaps and charges are taken on four k-points that include Γ, after a search for lower electronic states, which also tries spin in the main method, and in the others if the gap is narrow. A gap is between the last filled and the first empty level there, a defect's included. The smooth cutoff is centred at 570 eV, or 510 eV in HSE06. The cell's size and c/a are free, and it keeps its hexagonal or cubic shape. The cations are in one fixed quasi-random arrangement. Coordinations are Hoppe's effective ones, with their weighted bond lengths. The layered structure is the wurtzite's own cell, relaxed with each column's mean buckling held at zero, so it needn't be a minimum. Rock salt and zinc blende have a quasi-random arrangement of their own. Two cells' levels are lined up by the mean electrostatic potential at their N atoms. There is no vibrational, surface or interface energy.", "known_errors": ["The checks against measurements give mean differences, for r²SCAN+rVV10 unless another method is named. Our marks were set beforehand. A value's is in brackets, and changes between compositions or stresses have to be within 50% of their size, with 80% going the right way.", "The lattice constant a, against AlScN and GaScN films: 0.8% off on 13 values (mark 1%); the changes are 31% off; 9 of 9 go the right way. This met our marks.", "The ratio c/a, against AlScN, AlBN, GaScN and ZnMgO films: 0.9% off on 20 values (mark 1.5%); the changes are 33% off; 12 of 12 go the right way. This met our marks.", "The HSE06 gap, against AlScN, AlBN, AlYN and ZnMgO films: 12% off on 13 values (mark 10%); the changes are 39% off; 7 of 8 go the right way. This missed our marks.", "The dopant's share past which rock salt is lower than wurtzite, against where it first appears in films: 33% off on 4 values (mark 25%). This missed our marks. It's 49% against 35 to 40% in AlScN, 37% against 58% in ZnMgO, and 19% against 30% in AlCrN.", "Other dopants weren't checked, nor the effects of vacancies or strain.", "VASP's r²SCAN+rVV10 differs by 1% on 7 energies (of 339 meV per formula unit on average).", "In undoped crystals, on 33 energies (of 350 meV per formula unit on average), the differences from the RPA are 3% for r²SCAN+rVV10, 5% for r²SCAN, 9% for PBEsol, 6% for LDA and 4% for HSE06.", "A doped cell's stress-free phases are searched twice, the second time harder. So a lower form may remain.", "Another quasi-random arrangement of the dopants changed 36 energies between phases by 5% on average, and 27 meV per formula unit at most."], "energy_over_the_wurtzite_phase_meV_per_formula_unit": {"layered hexagonal (held flat)": {"r²SCAN+rVV10": 464.8, "r²SCAN": 471.3, "PBEsol": 433.1, "LDA": 449.4, "HSE06": 465.5, "methods_agree_on_the_sign": "yes"}, "rock salt": {"r²SCAN+rVV10": 828.2, "r²SCAN": 879.8, "PBEsol": 777.8, "LDA": 795.8, "HSE06": 874.8, "methods_agree_on_the_sign": "yes"}, "zinc blende": {"r²SCAN+rVV10": -28.1, "r²SCAN": -27.3, "PBEsol": -28.2, "LDA": -30.3, "HSE06": -23.3, "methods_agree_on_the_sign": "yes"}}, "lowest_of_these": {"r²SCAN+rVV10": "zinc blende", "r²SCAN": "zinc blende", "PBEsol": "zinc blende", "LDA": "zinc blende", "HSE06": "zinc blende"}, "changes": {"from": "GaN, stress-free", "the layered hexagonal (held flat) phase's energy over the wurtzite phase's, in meV per formula unit": {"r²SCAN+rVV10": -25.4, "r²SCAN": -24.1, "PBEsol": -35.0, "LDA": -37.6, "HSE06": -24.2, "methods_agree_on_the_sign": "yes"}, "the rock salt phase's energy over the wurtzite phase's, in meV per formula unit": {"r²SCAN+rVV10": -63.1, "r²SCAN": -67.3, "PBEsol": -82.7, "LDA": -84.8, "HSE06": -80.3, "methods_agree_on_the_sign": "yes"}, "the zinc blende phase's energy over the wurtzite phase's, in meV per formula unit": {"r²SCAN+rVV10": -41.8, "r²SCAN": -41.3, "PBEsol": -39.8, "LDA": -41.1, "HSE06": -42.2, "methods_agree_on_the_sign": "yes"}, "the wurtzite phase's gap, in eV": {"r²SCAN+rVV10": -0.68, "r²SCAN": -0.66, "PBEsol": -0.64, "LDA": -0.67, "HSE06": -0.62, "methods_agree_on_the_sign": "yes"}, "the wurtzite phase's last filled and first empty levels, in eV": {"HSE06": [0.73, 0.1]}}, "phases": {"wurtzite": {"search": "PET-MAD relaxed 51 starts, of which 51 kept this phase, and r²SCAN+rVV10 refined 2.", "r²SCAN+rVV10": {"a_A": 3.155, "c_A": 5.143, "c_over_a": 1.63, "mean_u": 0.3765, "least_and_most_buckling_of_a_column_A": [0.54, 0.74], "volume_per_cation_site_A3": 22.18, "by_element": {"Ga": {"coordination": 3.9, "bond_A": 1.937, "bader_charge_e": 1.67}, "Si": {"coordination": 3.9, "bond_A": 1.776, "bader_charge_e": 3.14}, "Zn": {"coordination": 3.9, "bond_A": 2.007, "bader_charge_e": 1.12}, "N": {"coordination": 3.8, "bond_A": 1.911, "bader_charge_e": -1.78}}}, "r²SCAN": {"a_A": 3.163, "c_A": 5.154}, "PBEsol": {"a_A": 3.16, "c_A": 5.154}, "LDA": {"a_A": 3.131, "c_A": 5.109}, "gap_eV": {"r²SCAN+rVV10": 1.69, "r²SCAN": 1.7, "PBEsol": 1.25, "LDA": 1.46, "HSE06": 2.64}}, "layered hexagonal (held flat)": {"r²SCAN+rVV10": {"a_A": 3.286, "c_A": 4.634, "c_over_a": 1.41, "mean_u": 0.5, "least_and_most_buckling_of_a_column_A": [0.0, 0.0], "volume_per_cation_site_A3": 21.66, "by_element": {"Ga": {"coordination": 3.6, "bond_A": 1.941, "bader_charge_e": 1.7}, "Si": {"coordination": 4.0, "bond_A": 1.819, "bader_charge_e": 3.12}, "Zn": {"coordination": 3.6, "bond_A": 2.002, "bader_charge_e": 1.15}, "N": {"coordination": 3.5, "bond_A": 1.92, "bader_charge_e": -1.81}}}, "r²SCAN": {"a_A": 3.287, "c_A": 4.673}, "PBEsol": {"a_A": 3.292, "c_A": 4.65}, "LDA": {"a_A": 3.263, "c_A": 4.604}, "gap_eV": {"r²SCAN+rVV10": 1.44, "r²SCAN": 1.45, "PBEsol": 0.97, "LDA": 1.16, "HSE06": 2.39}, "last_filled_and_first_empty_levels'_shifts_from_the_wurtzite_phase_eV": {"HSE06": [0.21, -0.03]}}, "rock salt": {"search": "PET-MAD relaxed 51 starts, of which 51 kept this phase, and r²SCAN+rVV10 refined 2.", "r²SCAN+rVV10": {"a_A": 4.192, "volume_per_cation_site_A3": 18.41, "by_element": {"Ga": {"coordination": 5.8, "bond_A": 2.094, "bader_charge_e": 1.75}, "Si": {"coordination": 5.7, "bond_A": 1.933, "bader_charge_e": 3.1}, "Zn": {"coordination": 5.8, "bond_A": 2.171, "bader_charge_e": 1.22}, "N": {"coordination": 5.6, "bond_A": 2.071, "bader_charge_e": -1.86}}}, "r²SCAN": {"a_A": 4.202}, "PBEsol": {"a_A": 4.202}, "LDA": {"a_A": 4.163}, "gap_eV": {"r²SCAN+rVV10": 0.88, "r²SCAN": 0.89, "PBEsol": 0.36, "LDA": 0.35, "HSE06": 1.74}, "last_filled_and_first_empty_levels'_shifts_from_the_wurtzite_phase_eV": {"HSE06": [0.03, -0.87]}}, "zinc blende": {"search": "PET-MAD relaxed 51 starts, of which 51 kept this phase, and r²SCAN+rVV10 refined 2.", "r²SCAN+rVV10": {"a_A": 4.456, "volume_per_cation_site_A3": 22.12, "by_element": {"Ga": {"coordination": 3.9, "bond_A": 1.938, "bader_charge_e": 1.66}, "Si": {"coordination": 3.9, "bond_A": 1.77, "bader_charge_e": 3.14}, "Zn": {"coordination": 3.9, "bond_A": 2.011, "bader_charge_e": 1.11}, "N": {"coordination": 3.8, "bond_A": 1.912, "bader_charge_e": -1.77}}}, "r²SCAN": {"a_A": 4.465}, "PBEsol": {"a_A": 4.464}, "LDA": {"a_A": 4.423}, "gap_eV": {"r²SCAN+rVV10": 1.9, "r²SCAN": 1.9, "PBEsol": 1.46, "LDA": 1.69, "HSE06": 2.85}, "last_filled_and_first_empty_levels'_shifts_from_the_wurtzite_phase_eV": {"HSE06": [-0.31, -0.1]}}}, "r²SCAN+rVV10_structure_of_the_wurtzite_phase": {"cell_A": [[9.466, 0.0, 0.0], [0.0, 10.931, 0.0], [0.0, 0.0, 10.287]], "fractional_positions": {"Ga": "0.0011 0.9947 0.9996; 0.1718 0.2496 0.9970; 0.0009 0.1674 0.2508; 0.1653 0.4150 0.2525; 0.0038 0.9985 0.5029; 0.1713 0.2474 0.5037; 0.0019 0.1666 0.7497; 0.1697 0.4170 0.7428; 0.0017 0.4991 0.9982; 0.9965 0.6650 0.2503; 0.1698 0.9197 0.2516; 0.0011 0.5016 0.5017; 0.1642 0.7511 0.5014; 0.0020 0.6685 0.7502; 0.1700 0.9135 0.7525; 0.3336 0.1647 0.2473; 0.4982 0.4176 0.2497; 0.4956 0.2488 0.5047; 0.3312 0.5004 0.9974; 0.4982 0.7494 0.9959; 0.5008 0.9215 0.2534; 0.5010 0.7511 0.4989; 0.4982 0.9147 0.7511; 0.8325 0.2510 0.9985; 0.6650 0.1683 0.2495; 0.6631 0.0012 0.5028; 0.8326 0.2468 0.5016; 0.6604 0.1695 0.7511; 0.8321 0.4162 0.7473; 0.6681 0.4972 0.9974; 0.8298 0.7531 0.9982; 0.8292 0.9200 0.2543; 0.6643 0.5000 0.4997; 0.8340 0.7523 0.5016; 0.6661 0.6658 0.7473; 0.8328 0.9186 0.7513", "Si": "0.1711 0.7478 0.9998; 0.4988 0.2542 0.9998; 0.3357 0.6605 0.2486; 0.3313 0.4996 0.4971; 0.8346 0.4176 0.2525; 0.6673 0.6635 0.2531", "Zn": "0.3395 0.0002 0.9958; 0.3328 0.0010 0.5059; 0.3365 0.1655 0.7530; 0.4975 0.4176 0.7463; 0.3340 0.6671 0.7458; 0.6631 0.0026 0.9984", "N": "0.9983 0.9986 0.1889; 0.1657 0.2526 0.1873; 0.0009 0.1679 0.4378; 0.1767 0.4247 0.4397; 0.0017 0.9999 0.6910; 0.1616 0.2528 0.6877; 0.0011 0.1648 0.9414; 0.1668 0.4184 0.9356; 0.9873 0.4935 0.1935; 0.1810 0.7382 0.1812; 0.9983 0.6656 0.4350; 0.1616 0.9107 0.4341; 0.9986 0.5015 0.6884; 0.1609 0.7501 0.6847; 0.0127 0.6711 0.9507; 0.1626 0.8969 0.9469; 0.3347 0.9976 0.1915; 0.5017 0.2559 0.1764; 0.3339 0.1736 0.4316; 0.4867 0.4261 0.4373; 0.3321 0.9940 0.6969; 0.5039 0.2507 0.6844; 0.3483 0.1806 0.9515; 0.4988 0.4110 0.9532; 0.3309 0.5096 0.1914; 0.5012 0.7277 0.1984; 0.3313 0.6534 0.4231; 0.5047 0.9117 0.4364; 0.3275 0.5004 0.6631; 0.5066 0.7486 0.6817; 0.3212 0.6691 0.9477; 0.5031 0.9074 0.9365; 0.6671 0.0028 0.1933; 0.8319 0.2670 0.1927; 0.6646 0.1705 0.4358; 0.8338 0.4166 0.4240; 0.6674 0.0021 0.6904; 0.8331 0.2498 0.6890; 0.6540 0.1844 0.9439; 0.8358 0.4188 0.9377; 0.6808 0.5053 0.1996; 0.8169 0.7432 0.1928; 0.6686 0.6646 0.4228; 0.8331 0.9178 0.4413; 0.6733 0.5028 0.6825; 0.8341 0.7499 0.6893; 0.6663 0.6618 0.9393; 0.8370 0.9148 0.9379"}}, "run_times": ["one phase's search with PET-MAD, and its r²SCAN+rVV10 relaxations in our DFT code, 6 runs (96 atoms): 85 to 438 s each on 8 vCPUs (AMD EPYC, Intel Xeon).", "one route's r²SCAN+rVV10 relaxations and elastic bands in our DFT code, with starts and steps from PET-MAD (96 atoms): 806 s on 8 vCPUs (AMD EPYC).", "r²SCAN+rVV10 single points in our DFT code, with a search for lower electronic states and Bader charges (96 atoms): 718 s on 8 vCPUs (Intel Xeon).", "the phases, bands and saddle relaxed again in r²SCAN, in our DFT code, with steps from PET-MAD (96 atoms): 669 s on 8 vCPUs (Intel Xeon).", "r²SCAN single points in our DFT code, with a search for lower electronic states (96 atoms): 168 s on 8 vCPUs (Intel Xeon).", "the phases, bands and saddle relaxed again in PBEsol, in our DFT code, with steps from PET-MAD (96 atoms): 669 s on 8 vCPUs (Intel Xeon).", "PBEsol single points in our DFT code, with a search for lower electronic states (96 atoms): 265 s on 8 vCPUs (Intel Xeon).", "the phases, bands and saddle relaxed again in LDA, in our DFT code, with steps from PET-MAD (96 atoms): 1,503 s on 8 vCPUs (Intel Xeon).", "LDA single points in our DFT code, with a search for lower electronic states (96 atoms): 225 s on 8 vCPUs (Intel Xeon).", "HSE06 single points in our DFT code, with a search for lower electronic states (96 atoms): 1,544 s on 16 vCPUs (AMD EPYC)."]}